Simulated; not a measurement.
{"series": "Al(CH3CH(CH2)CH3)(CH3CH(CH3)O)* → Al(CH3CH(CH2)CH3)* + CH3CH(CH3)O* (CH3CH(CH2)CH3 is isobutyl, C4H9), on the clean faces of conductors", "what_changes": "the face", "about": "These values are gathered from the members' own records, and the series may have further members that aren't given here. A pair of members is compared in the methods that have both. The methods disagree on it if two put it in opposite orders, each by more than any stated margin, and it's otherwise too close to tell if one is within that margin. Signs are counted likewise. A percentage is null where the mean size is within the margin. Agreement between methods doesn't show that they're right.", "quantities": [{"quantity": "the reaction's energy, in eV", "methods_and_checks": ["Plane-wave PAW DFT. rev-vdW-DF2 made the structures and vibrations, from starts that learned potentials proposed, and r²SCAN+rVV10, optB88-vdW and RPBE are single points on those structures. optB88-vdW is close kin to rev-vdW-DF2, so their agreement shows little, and RPBE has no dispersion, so it binds large fragments too weakly. A star marks what is adsorbed. Each fragment is alone in its cell on a clean face, where a film that grows is crowded and rough. Energies are electronic, with no zero-point energy unless they say so. Against 9 binding energies of H, O and small molecules on Ru, Rh and Ir, derived from measurements, the mean absolute error was 0.33 eV (29% of the mean size) in rev-vdW-DF2, 0.49 (43%) in r²SCAN+rVV10, 0.33 (29%) in optB88-vdW and 0.29 (25%) in RPBE. In rev-vdW-DF2, all of them were too strong. RPBE's error is mostly that of NH₃ and two alkanes, which it binds too weakly or not at all. In rev-vdW-DF2, 7 differences between them of over 0.2 eV (0.61 on average) were 25% off, and 100% had the right sign. So rev-vdW-DF2 missed our pass mark (0.2 eV and 25%, with differences under 50% off and 85% right in sign). Trends between faces are barely tested. No measured case had a halogen, a precursor or a large ligand, or was on Mo or a compound. In all 26 whole reactions that were checked against tabulated enthalpies (of metal halides, carbonyls and RuO₄), all four methods put the way from the gaseous precursor to the film too far uphill, by a mean 1.6 to 1.9 eV a molecule (47% to 57% of the mean size). Their spread doesn't show this error, and how it's shared among the steps is unknown."], "members": [{"member": "Al₃Ti(110)", "rev-vdW-DF2": 0.39, "r²SCAN+rVV10": 0.39, "optB88-vdW": 0.43, "RPBE": 0.24}, {"member": "γ-TiAl(110)", "rev-vdW-DF2": 0.21, "r²SCAN+rVV10": 0.23, "optB88-vdW": 0.25, "RPBE": 0.14}], "agreement": {"margin": 0.05, "all methods but RPBE": {"on_each_member's_sign": {"agree": 2, "disagree": 0}, "on_each_pair's_order": {"agree": 1, "disagree": 0}}, "all methods": {"on_each_member's_sign": {"agree": 2, "disagree": 0}, "on_each_pair's_order": {"agree": 1, "disagree": 0}}, "r²SCAN+rVV10 against rev-vdW-DF2": {"on_each_member's_sign": {"agree": 2, "disagree": 0}, "on_each_pair's_order": {"agree": 1, "disagree": 0}, "mean_difference": 0.01, "mean_absolute_difference_as_percent_of_the_mean_size": 3.3, "mean_absolute_difference_in_changes_between_members_as_percent_of_their_mean_size": 11.1}, "optB88-vdW against rev-vdW-DF2": {"on_each_member's_sign": {"agree": 2, "disagree": 0}, "on_each_pair's_order": {"agree": 1, "disagree": 0}, "mean_difference": 0.04, "mean_absolute_difference_as_percent_of_the_mean_size": 13.3, "mean_absolute_difference_in_changes_between_members_as_percent_of_their_mean_size": 0.0}, "RPBE against rev-vdW-DF2": {"on_each_member's_sign": {"agree": 2, "disagree": 0}, "on_each_pair's_order": {"agree": 1, "disagree": 0}, "mean_difference": -0.11, "mean_absolute_difference_as_percent_of_the_mean_size": 36.7, "mean_absolute_difference_in_changes_between_members_as_percent_of_their_mean_size": 44.4}}}, {"quantity": "the barrier, as the rise from the reactants to the highest of them, the top and the products, in eV", "methods_and_checks": ["Plane-wave PAW DFT. rev-vdW-DF2 made the structures and vibrations, from starts that learned potentials proposed, and r²SCAN+rVV10, optB88-vdW and RPBE are single points on those structures. optB88-vdW is close kin to rev-vdW-DF2, so their agreement shows little, and RPBE has no dispersion, so it binds large fragments too weakly. A star marks what is adsorbed. Each fragment is alone in its cell on a clean face, where a film that grows is crowded and rough. Energies are electronic, with no zero-point energy unless they say so. Against 15 barriers of small molecules on Ru, Rh, Ir and NiAl, derived from measurements (three are those of functionals that match molecular beams, one of them RPBE), the mean absolute error was 0.41 eV (46% of the mean size) in rev-vdW-DF2, 0.50 (55%) in r²SCAN+rVV10, 0.35 (39%) in optB88-vdW and 0.16 (18%) in RPBE. On average rev-vdW-DF2 put the 7 from the gas 0.56 eV (77%) too low, the 5 splittings on the surface 0.29 eV (31%) too low and the 3 recombinations 0.28 eV (22%) too high. In rev-vdW-DF2, 29 differences between them of over 0.2 eV (0.87 on average) were 58% off, and 86% had the right sign. So rev-vdW-DF2 missed our pass mark (0.2 eV and 25%, with differences under 50% off and 85% right in sign). RPBE met it. Trends between faces are barely tested. No measured case had a halogen, a precursor or a large ligand, or was on Mo or a silicide. In all 26 whole reactions that were checked against tabulated enthalpies (of metal halides, carbonyls and RuO₄), all four methods put the way from the gaseous precursor to the film too far uphill, by a mean 1.6 to 1.9 eV a molecule (47% to 57% of the mean size). Their spread doesn't show this error, and how it's shared among the steps is unknown."], "members": [{"member": "Al₃Ti(110)", "note": "On a rigid slab the saddle has no imaginary mode, so its lowest one is left out of the rates.", "r²SCAN+rVV10": 0.8, "optB88-vdW": 0.75, "RPBE": 0.77}, {"member": "γ-TiAl(110)", "note": "The Al–O distance is already 2.44 Å in the minimum before this saddle, which is past what counts as a bond.", "rev-vdW-DF2": 0.58, "r²SCAN+rVV10": 0.69, "optB88-vdW": 0.6, "RPBE": 0.63}]}]}